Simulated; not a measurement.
{"formula": "CrCo5Pt6", "space_group": "Immm", "property": "plasma frequency and Fermi velocity", "method": {"name": "r²SCAN", "program": "The DFT code and BoltzTraP2 26.3.1", "known_error": "In our tests on 28 metals, its plasma frequencies missed the measured ones by 13% in the median and were mostly too high, most of all in the magnets Fe and FeSn, at 1.7 and 2.6 times the measured."}, "notes": ["BoltzTraP2 interpolated the bands from 1319 irreducible k-points. The sums over the Fermi surface are at 300 K, without spin–orbit coupling. The plasma frequency is Drude's, unscreened. All electrons are taken to have one mean free path λ, which isn't calculated. Correlations that make electrons heavier are left out.", "These are the figures of the magnetic order that is given, and can change much with that order.", "The remaining notes are on the crystal's structure and ground state.", "r²SCAN puts the magnetic metals Cr, Fe and Co too low in energy beside many of their compounds, so one that has been made can seem unstable, most of all where that element is among its competing phases.", "r²SCAN can give a metal moments that are too large, or that the real one lacks, and can choose the wrong order."], "values": {"plasma_frequency_eV": 4.67, "rms_fermi_velocity_1e5_m_per_s": 4.08, "resistivity_times_mean_free_path_1e-16_ohm_m2": 11.7, "lowest_plasma_frequency_eV": 4.27, "highest_plasma_frequency_eV": 5.03, "resistivity_times_mean_free_path_along_best_axis_1e-16_ohm_m2": 10.1, "resistivity_times_mean_free_path_along_worst_axis_1e-16_ohm_m2": 14.4, "spin_polarisation_of_current_percent": 44}, "structure": {"cell": {"a": 3.808, "b": 7.479, "c": 11.436}, "sites": [["Cr", "2a", 0, 0, 0], ["Co", "2d", 0.5, 0, 0.5], ["Co", "4i", 0, 0, 0.3339], ["Co", "4j", 0.5, 0, 0.1706], ["Pt", "4h", 0, 0.2493, 0.5], ["Pt", "8l", 0, 0.2496, 0.1672]], "relaxed_in": "r²SCAN", "starting_structure": "a calculated one from the Alexandria database"}, "ground_state": {"method": "r²SCAN", "program": "dft", "energy_above_hull_meV_per_atom": 19, "magnetic_order": "ferrimagnetic"}, "notes_on_the_results": {"notes": ["The plasma frequency is 5.03 eV along a, 4.68 along c and 4.27 along b, with a root mean square of 4.67.", "The resistivity times λ is 10.1 × 10⁻¹⁶ Ω m² along a, 11.3 along c and 14.4 along b, with a harmonic mean of 11.7.", "The mean plasma frequency is 3.96 eV for the majority spin and 2.47 eV for the minority spin, which add in squares. In these sums the two spins have 0.14 and 0.54 states per eV and atom, with root-mean-square velocities of 7.55 and 2.43 × 10⁵ m/s. With one relaxation time, the current's spin polarisation is 44%, in favour of the majority spin."]}, "run_times": {"this_property": ["r²SCAN single point with band energies, 11 runs (12 atoms, 540 k-points, spin-polarised): from 51 s (bands at 78 k-points) to 3.7 min (bands at 320 k-points) on 16 vCPUs, summing to 20 min.", "BoltzTraP2, band interpolation and Boltzmann transport, 4 runs (12 atoms): from 18 s (19 bands, 78 irreducible k-points) to 36 s (20 bands, 1,319 irreducible k-points) on 4 vCPUs (AMD EPYC), summing to 1.9 min.", "Together these used 5.6 vCPU-hours."]}}